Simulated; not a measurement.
{"formula": "Sr2SnGeTe5", "space_group": "Cmc2_1", "property": "plasma frequency and Fermi velocity", "method": {"name": "r²SCAN+rVV10", "program": "The DFT code and BoltzTraP2 26.3.1", "known_error": "In our tests on 28 metals, its plasma frequencies missed the measured ones by 13% in the median and were mostly too high, most of all in the magnets Fe and FeSn, at 1.7 and 2.6 times the measured."}, "notes": ["BoltzTraP2 interpolated the bands from 195 irreducible k-points. The sums over the Fermi surface are at 300 K, without spin–orbit coupling. The plasma frequency is Drude's, unscreened. All electrons are taken to have one mean free path λ, which isn't calculated. Correlations that make electrons heavier are left out."], "caution": "Some of these results are doubtful; see the notes after them.", "structure": {"cell": {"a": 4.445, "b": 20.083, "c": 13.377}, "sites": [["Sr", "4a", 0, 0.1185, 0], ["Sr", "4a", 0, 0.1227, 0.3603], ["Sn", "4a", 0, 0.2102, 0.6538], ["Ge", "4a", 0, 0.434, 0.2469], ["Te", "4a", 0, 0.0418, 0.6378], ["Te", "4a", 0, 0.2886, 0.999], ["Te", "4a", 0, 0.315, 0.3249], ["Te", "4a", 0, 0.3554, 0.6782], ["Te", "4a", 0, 0.4989, 0.9127]], "relaxed_in": "r²SCAN+rVV10", "starting_structure": "a calculated one from the Alexandria database"}, "values": {"plasma_frequency_eV": 1.07, "rms_fermi_velocity_1e5_m_per_s": 3.43, "resistivity_times_mean_free_path_1e-16_ohm_m2": 158, "lowest_plasma_frequency_eV": 0.78, "highest_plasma_frequency_eV": 1.33, "resistivity_times_mean_free_path_along_best_axis_1e-16_ohm_m2": 109, "resistivity_times_mean_free_path_along_worst_axis_1e-16_ohm_m2": 326}, "ground_state": {"method": "r²SCAN+rVV10", "program": "dft", "energy_above_hull_meV_per_atom": 28, "magnetic_order": "none"}, "notes_on_the_results": {"notes": ["The plasma frequency is 1.33 eV along a, 1.03 along c and 0.78 along b, with a root mean square of 1.07. On their own k-mesh, these sums have 0.12 states per eV and atom at the Fermi level.", "The resistivity times λ is 109 × 10⁻¹⁶ Ω m² along a, 149 along c and 326 along b, with a harmonic mean of 158.", "In this method it has few carriers, whose number rests on a slight overlap of the bands, so these figures are only rough."]}, "run_times": {"this_property": ["r²SCAN+rVV10 single point with band energies, 5 runs (18 atoms, 80 k-points): from 38 s (bands at 34 k-points) to 3.0 min (bands at 320 k-points) on 16 vCPUs (AMD EPYC), summing to 9.1 min.", "BoltzTraP2, band interpolation and Boltzmann transport, 3 runs (18 atoms, 4 bands): from 2 s (34 irreducible k-points) to 3 s (195 irreducible k-points) on 4 vCPUs (AMD EPYC), summing to 7 s.", "Together these used 2.4 vCPU-hours."]}}